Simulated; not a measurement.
{"guest": "Ta", "face": "TiN(100)", "about": "Ta in place of Ti, from the face inwards. That bears on whether it gathers at the face of a growing film of TiN, or is buried in it.", "method": "Plane-wave PAW DFT in VASP 6.6.1, with its usual datasets at 450 eV. rev-vdW-DF2 made the structures, from the proposals of the learned potential PET-MAD. RPBE, BEEF-vdW and r²SCAN+rVV10 are single points on those, with all lengths scaled to each one's own lattice. The face is an ideal one, in a small cell with no other defect, and energies are electronic unless they say otherwise. The slab is Ti48N48, 10.6 Å thick with its lowest 32 atoms held, in a cell of 0.72 nm² by 24.1 Å. Its k-mesh is 3×3 for structures and 4×4 shifted for energies, which are extrapolated from a Gaussian smearing of 0.2 eV, and have a dipole correction. The slab's runs have no spin, and each state was tested for a magnet from one start in rev-vdW-DF2. Against rev-vdW-DF2's, lengths are +1.1% in RPBE, +0.6% in BEEF-vdW, +0.0% in r²SCAN+rVV10. The guest is counted from solid Ta, and the atom that it replaces from solid Ti, which needn't be in equilibrium with this compound.", "search": "One Ti atom was replaced in each of 3 of its planes. At each site, PET-MAD relaxed 32 starts up to 1.5 Å off the site, and DFT the lowest one or two that stayed within 2.4 Å of it and left the other atoms on theirs. Any structure in which whole planes of the film had slid was set aside, even if lower, since these values are for the unfaulted film. The guest may be lower between the atoms, on top of the face, or where a neighbour has filled the site, none of which is sought here, and nor is any barrier.", "known_errors": ["Our check against measurements, mostly quoted ones, had only lone atoms in pure metals, with no halogen and only two on a lattice site. It added the interstitials' zero-point energies. For the deepest H's energy against the enthalpy of solution in the bulk, in 14 cases (H), rev-vdW-DF2 was off by a mean 0.11 eV (24% of their mean size), and by 21% in the changes between them, which met our mark. The first figure is 42% in RPBE, 52% in BEEF-vdW and 23% in r²SCAN+rVV10. For the face's state against the deepest, beside the enthalpy of segregation, in 15 cases (C, S, Si and H), rev-vdW-DF2 was off by a mean 0.29 eV (23% of their mean size), and by 56% in the changes between them, which missed our mark. The first figure is 25% in RPBE, 25% in BEEF-vdW and 30% in r²SCAN+rVV10. Those on a lattice site were off by 0.70 eV (50%) and 0.75 eV (79%), against measurements that we had marked beforehand as weak.", "In random samples, the differences between a case's states and tops moved by a mean 0.01 eV (1% of their mean size) and at most 0.10 eV, in 174 cases, with two more k-points each way in rev-vdW-DF2. Lone atoms' formation energies then moved by a mean 0.01 eV (1% of their mean size) and at most 0.14 eV, in 171 cases. The Bader charges' grid wasn't tested.", "Our DFT code, a second code with its own datasets, differed on the energies between states and tops by a mean 0.02 eV (1% of their mean size) and at most 0.14 eV, in 122 cases, and in r²SCAN+rVV10 by a mean 0.02 eV (1% of their mean size) and at most 0.15 eV, in 122 cases. It didn't repeat the formation energies.", "On lattice sites, a larger slab moved those differences in rev-vdW-DF2 by a mean 0.11 eV (13% of their mean size) and at most 0.53 eV, in 18 cases, and the formation energies by a mean 0.09 eV (5% of their mean size) and at most 0.59 eV, in 20 cases.", "Between the atoms, a larger slab moved those differences in rev-vdW-DF2 by a mean 0.08 eV (4% of their mean size) and at most 0.37 eV, in 9 cases, and the formation energies by a mean 0.05 eV (4% of their mean size) and at most 0.20 eV, in 9 cases.", "With three times the starts, on the same potential, 1 of 119 states and 1 of 15 tops were new or over 0.05 eV lower."], "sites": [{"site_under_the_outermost_atoms_Å": 0.2, "the_guest_lies": "in the site", "formation_energy_eV": {"rev-vdW-DF2": 1.34, "RPBE": 1.23, "BEEF-vdW": 1.31, "r²SCAN+rVV10": 1.49, "range": "0.26 eV, 19% of their mean size", "signs": "agree"}, "energy_over_that_at_4.2_Å_eV": {"signs": "agree"}, "in_rev-vdW-DF2": {"move_off_the_site_Å": 0.02, "height_over_the_clean_face's_outermost_atoms_Å": -0.15, "nearest_neighbours_Å": {"N": [2.0, 2.13, 2.13, 2.13, 2.13], "Ti": [2.96, 2.96, 2.96, 2.96, 3.03, 3.03, 3.03, 3.03]}, "bader_charge_e": 2.02, "largest_move_of_a_film_atom_Å": 0.04, "it_and_its_neighbours_Å": "Ta 0.00 0.00 -0.15; N 0.00 0.00 -2.15; N 2.12 0.00 0.04; N 0.00 2.12 0.04; N 0.00 -2.12 0.04; N -2.12 0.00 0.04; Ti -2.14 0.00 -2.20; Ti 0.00 2.14 -2.20; Ti 2.14 0.00 -2.20; Ti 0.00 -2.14 -2.20; Ti 2.15 2.15 -0.17; Ti -2.15 2.15 -0.17; Ti 2.15 -2.15 -0.17; Ti -2.15 -2.15 -0.17"}}, {"site_under_the_outermost_atoms_Å": 2.2, "the_guest_lies": "in the site", "formation_energy_eV": {"rev-vdW-DF2": 1.66, "RPBE": 1.57, "BEEF-vdW": 1.64, "r²SCAN+rVV10": 1.84, "range": "0.27 eV, 16% of their mean size", "signs": "agree"}, "energy_over_that_at_4.2_Å_eV": {"signs": "agree"}, "in_rev-vdW-DF2": {"move_off_the_site_Å": 0.03, "height_over_the_clean_face's_outermost_atoms_Å": -2.17, "nearest_neighbours_Å": {"N": [2.15, 2.15, 2.15, 2.15, 2.15, 2.23], "Ti": [2.94, 2.94, 2.94, 2.94, 2.98, 2.98, 2.98, 2.98, 3.0, 3.0, 3.0, 3.0]}, "bader_charge_e": 1.83, "largest_move_of_a_film_atom_Å": 0.06, "it_and_its_neighbours_Å": "Ta 0.00 0.00 -2.17; N 0.00 2.15 -2.13; N 0.00 0.00 -4.32; N 2.15 0.00 -2.13; N -2.15 0.00 -2.13; N 0.00 -2.15 -2.13; N 0.00 0.00 0.06; Ti 0.00 -2.13 -0.15; Ti 0.00 2.13 -0.15; Ti 2.13 0.00 -0.15; Ti -2.13 0.00 -0.15; Ti 0.00 -2.13 -4.25; Ti -2.13 0.00 -4.25; Ti 2.13 0.00 -4.25; Ti 0.00 2.13 -4.25; Ti -2.12 -2.12 -2.19; Ti 2.12 -2.12 -2.19; Ti -2.12 2.12 -2.19; Ti 2.12 2.12 -2.19"}}, {"site_under_the_outermost_atoms_Å": 4.2, "the_guest_lies": "in the site", "formation_energy_eV": {"rev-vdW-DF2": 1.58, "RPBE": 1.5, "BEEF-vdW": 1.55, "r²SCAN+rVV10": 1.76, "range": "0.26 eV, 16% of their mean size", "signs": "agree"}, "in_rev-vdW-DF2": {"move_off_the_site_Å": 0.01, "height_over_the_clean_face's_outermost_atoms_Å": -4.23, "nearest_neighbours_Å": {"N": [2.13, 2.14, 2.14, 2.14, 2.14, 2.15], "Ti": [2.95, 2.95, 2.96, 2.96, 3.01, 3.01, 3.01, 3.01, 3.05, 3.05, 3.05, 3.05]}, "bader_charge_e": 1.96, "largest_move_of_a_film_atom_Å": 0.05, "it_and_its_neighbours_Å": "Ta 0.00 0.00 -4.23; N 0.00 0.00 -2.10; N 2.14 0.00 -4.29; N 0.00 2.14 -4.29; N 0.00 -2.14 -4.29; N -2.14 0.00 -4.29; N 0.00 0.00 -6.38; Ti 0.00 -2.12 -2.18; Ti -2.12 0.00 -2.18; Ti 2.12 0.00 -2.18; Ti 0.00 2.12 -2.18; Ti -2.13 -2.13 -4.23; Ti -2.13 2.13 -4.23; Ti 2.13 -2.13 -4.23; Ti 2.13 2.13 -4.23; Ti -2.14 0.00 -6.40; Ti 0.00 -2.14 -6.40; Ti 2.14 0.00 -6.40; Ti 0.00 2.14 -6.40"}}], "doubts": ["Some of these results are doubtful; see the notes after them."], "notes_on_the_results": {"doubts": ["The state at 4.2 Å may be a magnet, as its test with spin gave no usable energy."]}, "run_times": ["rev-vdW-DF2 single points on a crystal at several volumes in VASP, 3 runs (1 to 2 atoms): 398 to 539 s each on 16 vCPUs (AMD EPYC).", "RPBE single points on a crystal at several volumes in VASP, 3 runs (1 to 2 atoms): 25 to 63 s each on 16 vCPUs (AMD EPYC).", "BEEF-vdW single points on a crystal at several volumes in VASP, 3 runs (1 to 2 atoms): 386 to 542 s each on 16 vCPUs (AMD EPYC).", "r²SCAN+rVV10 single points on a crystal at several volumes in VASP, 3 runs (1 to 2 atoms): 97 to 160 s each on 16 vCPUs (AMD EPYC).", "a search with the learned potential PET-MAD, 4 runs (96 atoms): 45 to 70 s each on 16 vCPUs (AMD EPYC, Intel Xeon).", "rev-vdW-DF2 relaxation of a slab in VASP, with the learned potential PET-MAD choosing the steps, 5 runs (96 atoms): 2,092 to 4,215 s each on 16 vCPUs (AMD EPYC, Intel Xeon).", "rev-vdW-DF2 single point on a slab in VASP, with Bader's charges by critic2, 4 runs (96 atoms): 948 to 1,567 s each on 16 vCPUs (AMD EPYC).", "RPBE, BEEF-vdW and r²SCAN+rVV10 single points on a slab in VASP, 4 runs (96 atoms): 5,744 to 7,595 s each on 16 vCPUs (AMD EPYC).", "rev-vdW-DF2 test for spin in VASP, 4 runs (96 atoms): 5,161 to 20,624 s each on 16 vCPUs (AMD EPYC, Intel Xeon)."]}